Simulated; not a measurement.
{"formula": "EuTl3", "space_group": "Pm-3m", "property": "surface energy and work function", "of": {"face": "(1 1 0)", "terminations": ["2 Tl, with EuTl at 1.71 Å beneath it as cut", "EuTl, with 2 Tl at 1.71 Å beneath it as cut"]}, "method": {"name": "r²SCAN on a slab", "program": "dft", "known_error": "In our r²SCAN tests on four faces of Fe and Ni, work functions were 0.25 to 1.0 eV too low, and Fe's mean surface energy matched measurement; other magnets' are untested."}, "notes": ["The slab was started in the crystal's magnetic order, and no other was tried at the face.", "The surface stress is rough: in our test on one face of a metal, it went from 0.8 to 1.9 N/m with the mesh and the thickness.", "The moments are sizes, for each element's outermost atoms, however deep those lie. Each is within a sphere whose radius is about 0.4 of its atom's shortest bond, so a change in that bond at the face changes the value by that alone.", "The cut breaks 18.0 Eu–Tl (3.43 Å) and 18.0 Tl–Tl (3.43 Å) bonds per nm², for the two new faces together.", "The slab's two sides differ, so its energy and stress are their means, and any pair of numbers is in the order of the terminations.", "The slab is bare and stoichiometric. A learned potential (PET-OMat) chose its cut and starting positions, from which r²SCAN relaxed it, with its middle held. A reconstruction may have been missed, and no other thickness was tried.", "The values leave out spin–orbit coupling.", "The remaining notes are on the crystal's structure and ground state.", "r²SCAN puts Eu's filled 4f levels too high, which narrows the gap of a compound of divalent Eu or closes it, and its volume can be 5% too small.", "r²SCAN can choose the wrong magnetic order in a metal."], "structure": {"cell": {"a": 4.851}, "sites": [["Eu", "1a", 0, 0, 0], ["Tl", "3c", 0, 0.5, 0.5]], "relaxed_in": "r²SCAN", "starting_structure": "a calculated one from the Materials Project", "slab": {"atoms": 24, "thickness_A": 10.3, "surface_cell": {"a": 6.86, "b": 9.7, "gamma": 90.0}}}, "values": {"mean_surface_energy_J_per_m2": 0.65, "work_function_eV": [3.77, 2.87], "mean_tensile_surface_stress_averaged_over_directions_N_per_m": 0.4, "outer_atoms_move_out_from_slab_middle_A": [{"Tl": -0.12}, {"Eu": -0.09, "Tl": 0.01}], "moment_within_spheres_of_topmost_atoms_μB": [{"Eu": 6.95}, {"Eu": 7.01}], "their_moment_within_spheres_in_the_crystal_μB": [{"Eu": 6.92}, {"Eu": 6.92}]}, "ground_state": {"method": "r²SCAN", "program": "dft", "energy_above_hull_meV_per_atom": 0, "magnetic_order": "antiferromagnetic"}, "notes_on_the_results": {"notes": ["Another cut of this face gives 0.65 J/m²."]}, "run_times": {"this_property": ["The learned potential PET-OMat, first guess at the structure, which DFT may not use (8 atoms): 9 s on 4 vCPUs (AMD EPYC).", "The learned potential PET-OMat, screening and relaxations of candidate slabs, 3 runs (at most 96 atoms): from 31 s (1 face) to 2.1 min (9 faces) on 16 vCPUs (AMD EPYC), summing to 3.1 min.", "r²SCAN relaxation in a fixed cell, 4 runs (spin-polarised, cell with vacuum): from 35 s (16 atoms, 36 k-points, 5 steps) to 2.3 min (24 atoms, 24 k-points, 7 steps) on 16 vCPUs (AMD EPYC), summing to 5.3 min.", "r²SCAN single point, 4 runs (spin-polarised, cell with vacuum): from 29 s (16 atoms, 64 k-points) to 88 s (24 atoms, 48 k-points) on 16 vCPUs (AMD EPYC), summing to 3.7 min.", "r²SCAN single point, 3 runs (8 atoms, spin-polarised): from 3.6 min (768 k-points) to 7.4 min (912 k-points) on 4 vCPUs (Intel Xeon), summing to 15 min.", "Together these used 4.3 vCPU-hours.", "These runs were for 4 cuts of its faces together."]}}